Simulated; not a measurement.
{"formula": "MgIr2", "space_group": "P6_3/mmc", "property": "electric field gradients and quadrupole couplings", "method": {"name": "r²SCAN", "program": "dft", "known_error": "These runs use's own PAW data, which differ from the ground state's."}, "notes": ["The gradients are for atoms at rest. Vzz is the tensor's principal value of largest size. A coupling is the size of eQVzz/h, for the isotope's tabulated quadrupole moment Q (Stone, IAEA, INDC(NDS)-0833, 2021). A site's number counts its element's sites in the structure's order.", "Spin–orbit coupling is left out, which can move the gradients at and beside Ir. In our tests it moved some heavy elements' by next to nothing, and Bi's in Bi₂Se₃ by over half."], "caution": "Some of these results are doubtful; see the notes after them.", "values": {"sites": {"Mg": {"Vzz_1e21_V_per_m2": -0.13, "asymmetry": 0.0, "isotope": "25Mg", "quadrupole_coupling_size_MHz": 0.612, "highest_NQR_line_MHz": 0.184}, "Ir1": {"Vzz_1e21_V_per_m2": -22.6, "asymmetry": 0.0, "Vzz_axis": "along c", "isotope": "191Ir", "quadrupole_coupling_size_MHz": 446, "highest_NQR_line_MHz": 223}, "Ir2": {"Vzz_1e21_V_per_m2": -11.6, "asymmetry": 0.02, "Vzz_axis": "at right angles to c", "isotope": "191Ir", "quadrupole_coupling_size_MHz": 229, "highest_NQR_line_MHz": 115}}}, "structure": {"cell": {"a": 5.166, "c": 8.39}, "sites": [["Mg", "4f", "1/3", "2/3", 0.0695], ["Ir", "2a", 0, 0, 0], ["Ir", "6h", 0.828, 0.656, 0.25]], "relaxed_in": "r²SCAN", "starting_structure": "a measured one from the Crystallography Open Database"}, "ground_state": {"method": "r²SCAN", "program": "dft", "energy_above_hull_meV_per_atom": 16, "magnetic_order": "none"}, "notes_on_the_results": {"notes": ["At Ir2, a coarser mesh of k-points changes the gradient by 5%.", "By Löwdin's projections in the DFT code, Ir1's d orbitals hold 8.07 electrons, and dxy + dx²−y² − (dxz + dyz)/2 − dz² is +0.28, with z along the axis of Vzz; Ir2's d orbitals hold 8.12 electrons, and dxy + dx²−y² − (dxz + dyz)/2 − dz² is +0.33, with z along the axis of Vzz. These counts move charge from anions to cations, so they compare only between sites with like neighbours, and to about 0.03 electron. A positive imbalance makes Vzz more positive, but uneven p orbitals, which aren't counted, often outweigh it.", "The gradient at Ir1 and Ir2 is less sure than the known error says.", "At Mg, a coarser mesh of k-points may change the gradient by up to a quarter, or by 0.04 × 10²¹ V/m² where it is small."]}, "run_times": {"this_property": ["r²SCAN single point with electric field gradients (12 atoms, 1,176 k-points): 98 s on 4 vCPUs (Intel Xeon).", "r²SCAN single point with electric field gradients on a coarser k-mesh as a check (12 atoms, 600 k-points): 22 s on 4 vCPUs (Intel Xeon).", "r²SCAN single point (12 atoms, 600 k-points): 25 s on 4 vCPUs (AMD EPYC).", "Together these used 9.7 vCPU-minutes."]}}